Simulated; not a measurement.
{"formula": "V3C2", "space_group": "P2_1/m", "property": "orbital make-up of the electronic states", "method": {"name": "r²SCAN, with Löwdin's projections of the states", "program": "our DFT code", "known_error": "In our tests on 61 crystals, our DFT code and VASP agreed within 0.05 eV on a centre and 1 point on a share nine times in ten, but another choice of orbitals often changes a share by 10 to 60% of itself, and typically moves a centre by 0.1 eV, or by 0.3 for an early metal's d and 0.7 for a metal's p."}, "notes": ["Our DFT code projects the states on free atoms' orbitals, made orthogonal by Löwdin's method, and our own script averages over energy, so counts and shares are approximate.", "A shell's centre is the mean energy of the middle 80% of its filled states, over all its element's atoms, and its marks are the means around their 10% and 90% points. Its count includes its share of the bonds, so a formally empty shell has one too.", "Energies are from the Fermi level, and states are counted down to −17 eV. A shell may have gaps between its marks, so its centre is a mean and needn't be a level. Weight in a distant band can pull a mark far out, and the centre too.", "Densities of states are of both spins, and are converged to about 5%, except beside narrow peaks and in dips. Those at the Fermi level are averaged over about 0.1 eV, so beside a steep edge they take in its tail.", "The rest of the states lies in shells that aren't named, such as most elements' outer s, or in no orbital, as between the atoms. Most metals' empty p shells aren't projected on, so their neighbours' counts and shares take in part of that weight."], "caution": "The crystal's structure or ground state is in some doubt; see the notes after the results.", "values": {"filled_shells": {"V 3d": {"electrons_per_atom": 3.9, "centre_eV": -2.83, "lower_mark_eV": -7.1, "upper_mark_eV": -0.5}, "C 2p": {"electrons_per_atom": 3.3, "centre_eV": -4.67, "lower_mark_eV": -6.4, "upper_mark_eV": -3.0}}, "states_at_the_fermi_level_per_eV_per_atom": 0.66, "mean_states_per_eV_per_atom_in_ranges_from_the_fermi_level": {"−1.5 to 0 eV": 0.47, "−0.3 to 0 eV": 0.61, "0 to 0.3 eV": 0.65, "0 to 1.5 eV": 0.88}, "shares_at_the_fermi_level_percent": {"V 3d": 93, "C 2p": 4, "the rest": 3}, "states_at_the_fermi_level_per_eV_per_atom_of_its_element": {"V 3d": 1.01, "C 2p": 0.071}}, "structure": {"cell": {"a": 4.991, "b": 2.92, "c": 7.155, "beta": 101.49}, "sites": [["V", "2e", 0.0267, 0.25, 0.3323], ["V", "2e", 0.2614, 0.25, 0.001], ["V", "2e", 0.4504, 0.25, 0.657], ["C", "2e", 0.639, 0.25, 0.1569], ["C", "2e", 0.7628, 0.25, 0.5196]], "relaxed_in": "r²SCAN", "starting_structure": "a calculated one from the Alexandria database"}, "ground_state": {"method": "r²SCAN", "program": "our DFT code", "energy_above_hull_meV_per_atom": 89, "magnetic_order": "none"}, "notes_on_the_results": {"notes": ["Within 1.5 eV of the Fermi level the density of states, per eV and atom and averaged over about 0.1 eV, is highest (1.33) at +1.40 eV. Within 1.5 eV of the Fermi level it is lowest (0.27) at −1.30 eV.", "The remaining notes are on the crystal's structure and ground state.", "Another structure of this formula, one built by analogy with a form of Cr₃C₂, in space group Cmcm, lies 62 meV per atom below the crystal."]}, "run_times": {"this_property": ["Our DFT code, r²SCAN single point with density of states (10 atoms, 420 k-points, 3,080-point k-mesh for the density of states): 25 s on 16 vCPUs (AMD EPYC)."]}}